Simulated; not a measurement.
{"formula": "ZrSn2F8", "space_group": "C2/m", "property": "one free layer's structure and bands, and the energy to peel it off the crystal", "method": {"name": "r²SCAN+rVV10, with HSE06 for the gap that is marked so", "program": "dft", "known_error": "In our tests its exfoliation energies lay within the wide scatter of measurements for three crystals and 35% under the one measurement for a fourth, the gaps of 11 monolayers were on average a fifth narrower than tunnelling spectra give on a substrate (which itself narrows them), and the ionisation energies of three dichalcogenides were within 0.15 eV of the usual values on a substrate, so that with the narrow gaps their affinities came out 0.4 to 0.6 eV too large, while wide-gap BN's ionisation energy was 1.5 eV too small. Those tests were all without HSE06."}, "notes": ["Energies are for each Å² that the layer has in the crystal.", "Here k is in the reciprocal vectors of the layer's cell.", "The layer's other figures leave out spin–orbit coupling.", "The shortest contact between the crystal's layers is F–F.", "The layer was relaxed with about 14 Å of vacuum between its images, keeping its symmetry, and wasn't tested for distortions or unstable vibrations. Its cell is converged to about 0.3% by its stress, with any steps made between relaxations in fixed cells.", "The space group and the ground state are the bulk crystal's, as are the sizes of the errors in the later notes, though their warnings about the method hold for the layer too.", "The remaining notes are on the crystal's structure and ground state.", "The gap of a halide in r²SCAN+rVV10 is typically 25 to 35% too narrow, by our tests."], "caution": "Some of these results are doubtful; see the notes after them.", "structure": {"free_layer": {"layer_group_in_its_standard_setting": "c2/m11", "cell": {"a": 5.896, "b": 5.896, "gamma": 102.19}, "columns": ["element", "x", "y", "height_Å"], "atoms": [["Zr", 0.0, 0.0, 0.0], ["Sn", 0.5844, 0.4156, -1.596], ["Sn", 0.4156, 0.5844, 1.596], ["F", 0.8352, 0.1648, -1.338], ["F", 0.2924, 0.1009, -1.083], ["F", 0.8991, 0.7076, -1.083], ["F", 0.3756, 0.6243, -0.466], ["F", 0.6243, 0.3756, 0.466], ["F", 0.1009, 0.2924, 1.083], ["F", 0.7076, 0.8991, 1.083], ["F", 0.1648, 0.8352, 1.338]], "relaxed_in": "r²SCAN+rVV10"}, "bulk_crystal": {"cell": {"a": 9.397, "b": 7.464, "c": 5.443, "beta": 105.57}, "sites": [["Zr", "2a", 0, 0, 0], ["Sn", "4i", 0.3627, 0, 0.6983], ["F", "4i", 0.1258, 0, 0.7521], ["F", "4i", 0.392, 0, 0.0919], ["F", "8j", 0.1265, 0.1933, 0.2102]], "relaxed_in": "r²SCAN+rVV10", "starting_structure": "a calculated one from the Alexandria database"}}, "values": {"exfoliation_energy_meV_per_Å2": 12.5, "exfoliation_energy_meV_per_atom": 40, "layer_band_gap_eV": 4.77, "layer_gap_is_direct": null, "layer_least_direct_gap_eV": 4.85, "layer_least_direct_gap_at": "Γ", "layer_band_gap_hse06_eV": 5.66, "layer_band_gap_with_spin_orbit_eV": 4.75, "layer_ionisation_energy_eV": 6.7, "layer_electron_affinity_eV": 1.93, "layer_magnetic_order": "none", "layer_thickness_between_outermost_nuclei_Å": 3.19, "layer_strain_when_freed_percent": {"least": -2.3, "greatest": -0.8}, "layer_spacing_in_the_crystal_Å": 5.24, "shortest_contact_between_layers_Å": 3.11}, "ground_state": {"method": "r²SCAN+rVV10", "program": "dft", "energy_above_hull_meV_per_atom": 48, "magnetic_order": "none"}, "notes_on_the_results": {"notes": ["The layer's gap comes out indirect, with its valence top at k = (0.5, −0.5) and its conduction bottom at a point near k = (0.26, 0.2), but by under 0.1 eV, too little for the method to settle.", "In HSE06, by the DFT code, at the same positions and without spin–orbit coupling, the layer's gap is 5.66 eV, direct or nearly so. The crystal's gap in HSE06 is 4.88 eV.", "In the DFT code's r²SCAN+rVV10, the layer's gap is 4.75 eV with spin–orbit coupling and 4.77 eV without."]}, "run_times": {"this_property": ["r²SCAN+rVV10 single point, 6 runs (11 atoms): from 8 s (96 k-points) to 15 s (16 k-points, cell with vacuum) on 4 vCPUs (AMD EPYC), summing to 77 s.", "r²SCAN+rVV10 relaxation in a fixed cell, 5 runs (11 atoms, 16 k-points, cell with vacuum): from 9 s (8 steps) to 11 s (5 steps) on 16 vCPUs (AMD EPYC), summing to 48 s.", "r²SCAN+rVV10 single point with band energies, 4 runs (11 atoms, 16 k-points, cell with vacuum): from 8 s (bands at 24 k-points) to 14 s (bands at 42 k-points) on 16 vCPUs (AMD EPYC), summing to 41 s.", "HSE06 single point with band energies, 2 runs (11 atoms): 18 s (36 k-points, bands at 6 k-points) and 23 s (12 k-points, bands at 2 k-points, cell with vacuum) on 16 vCPUs (AMD EPYC).", "r²SCAN+rVV10+SOC single point with band energies (11 atoms, 15 k-points, bands at 11 k-points): 12 s on 16 vCPUs (AMD EPYC).", "Together these used 43 vCPU-minutes."]}}